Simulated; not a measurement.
{"series": "The residual resistivity of amorphous Ru–Mo–N with about 40 at.% N", "what_changes": "the share of Mo, in place of Ru", "about": "These values are gathered from the members' own records, and the series may have further members that aren't given here. A pair of members is compared in the methods that have both. The methods disagree on it if two put it in opposite orders, each by more than any stated margin, and it's otherwise too close to tell if one is within that margin. Signs are counted likewise. A percentage is null where the mean size is within the margin. Agreement between methods doesn't show that they're right.", "quantities": [{"quantity": "the residual resistivity, in µΩ·cm", "methods_and_checks": ["The Kubo–Greenwood formula on plane-wave DFT in VASP, with our own extrapolation from an added scattering rate η to none, in three glasses of about 140 atoms that a learned potential quenched, with their atoms at rest after relaxations by a learned potential and then PBEsol. The cells' scatter leaves a value unsure by several per cent or more, in all the methods alike, so close members' order is unsure. We haven't tested the size of the glass's cell, or the speed of its quench. This method missed its lab check on glasses. r²SCAN (or PBEsol, for one with moments) was off by a factor of 1.5 on average, where our limit for passing is 1.35, against the measured resistivities of 14 amorphous alloys of transition metals with Si, Al or N. It was too low for 12 of them, and sevenfold too low for the richest in Si. It also put two of Ti with Si in the wrong order, among three pairs that differ only in composition. All were of two elements, only one had N, and none had Cu, Ru, Rh, Ir, B, C, O or two transition metals."], "members": [{"member": "12.1 at.% Mo", "note": "Up to 2 of a cell's light atoms ended within 1.6 Å of another, and so are bonded to each other. A relaxation stopped early, with forces of up to 0.09 eV/Å and pressures of up to 0.1 GPa.", "r²SCAN": 191.0, "PBEsol": 182.0, "LDA": 182.0}, {"member": "24.3 at.% Mo", "note": "Up to 2 of a cell's light atoms ended within 1.6 Å of another, and so are bonded to each other. A relaxation stopped early, with forces of up to 0.09 eV/Å and pressures of up to 0.4 GPa.", "r²SCAN": 196.0, "PBEsol": 187.0, "LDA": 186.0}, {"member": "35.7 at.% Mo", "r²SCAN": 203.0, "PBEsol": 191.0, "LDA": 190.0}], "agreement": {"margin": 10.0, "all methods": {"on_each_member's_sign": {"agree": 3, "disagree": 0}, "on_each_pair's_order": {"agree": 0, "disagree": 0, "too_close_to_tell": 3}}, "PBEsol against r²SCAN": {"on_each_member's_sign": {"agree": 3, "disagree": 0}, "on_each_pair's_order": {"agree": 0, "disagree": 0, "too_close_to_tell": 3}, "mean_difference": -10.0, "mean_absolute_difference_as_percent_of_the_mean_size": 5.1, "mean_absolute_difference_in_changes_between_members_as_percent_of_their_mean_size": null}, "LDA against r²SCAN": {"on_each_member's_sign": {"agree": 3, "disagree": 0}, "on_each_pair's_order": {"agree": 0, "disagree": 0, "too_close_to_tell": 3}, "mean_difference": -10.7, "mean_absolute_difference_as_percent_of_the_mean_size": 5.4, "mean_absolute_difference_in_changes_between_members_as_percent_of_their_mean_size": null}}}]}